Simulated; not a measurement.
{"formula": "TiNiIrZn", "space_group": "I-4m2", "property": "core-level shift in X-ray photoemission", "of": {"line": "Ir 4f", "reference": "iridium, in space group 225"}, "method": {"name": "r²SCAN without spin–orbit coupling, with a core electron lifted to the Fermi level on one atom in a supercell of 32 atoms, and the valence electrons relaxed (ΔSCF). Our own script subtracts the reference crystal's result", "program": "VASP 6.6.1", "known_error": "In our tests on 43 lines of metals it missed the measured shifts by 0.3 eV on average, and Pd's and Pt's in intermetallics were about 0.6 too high."}, "notes": ["A positive shift is a higher binding energy than the reference's. The initial-state part is from the level's depth in the ground state, and the screening part is positive where the hole is screened less well than in the reference. Satellites, vibrations and surfaces are left out.", "The level's depth is from the crystal's own cell, and the screening part from two runs of the supercell with the same settings, with the hole and without. There the hole's atom is a species of its own, and the others may have softer PAW files.", "The reference was calculated at its measured structure."], "values": {"binding_energy_from_the_fermi_level_eV": 60.15, "binding_energy_shift_eV": -0.65, "initial_state_part_eV": -0.9, "screening_part_eV": 0.25, "counted_from": "the Fermi level", "reference_counted_from": "the Fermi level"}, "structure": {"cell": {"a": 3.943, "c": 6.837}, "sites": [["Ti", "2a", 0, 0, 0], ["Ni", "2c", 0, 0.5, 0.25], ["Ir", "2d", 0, 0.5, 0.75], ["Zn", "2b", 0, 0, 0.5]], "relaxed_in": "r²SCAN", "starting_structure": "a calculated one from the Alexandria database"}, "ground_state": {"method": "r²SCAN", "program": "our DFT code", "energy_above_hull_meV_per_atom": 0, "magnetic_order": "none"}, "repeats": [{"of": "a core-hole calculation", "report": ["Binding energies of Ir 4f7/2 by our DFT code in r²SCAN, with a hole in the same supercell and on the same scale: Ir 60.16 eV. Their zero is corrected by VASP's finer mesh of k-points, so this doesn't check where that lies. Less VASP's initial-state estimate, they leave a mean screening shift of +0.27 eV. Whether the crystal is treated as a metal is taken from VASP.", "The second screening shift is our DFT code's whole shift less VASP's initial-state estimate, so it includes any difference between the codes' ground-state levels."], "run_times": {"this_calculation": ["Our DFT code, r²SCAN ΔSCF core-level binding energy from a ground state and a core-hole run, 2 runs: 29 s (27 atoms, 4×4×4 k-mesh) and 1.8 min (32 atoms, 75 k-points) on 16 vCPUs (Intel Xeon)."]}}], "run_times": {"this_property": ["Its runs, timed or not, include those on its reference."]}}